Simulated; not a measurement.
{"formula": "Ba3Ag3In8", "space_group": "Immm", "property": "plasma frequency and Fermi velocity", "method": {"name": "r²SCAN", "program": "The DFT code and BoltzTraP2 26.3.1", "known_error": "In our tests on 28 metals, its plasma frequencies missed the measured ones by 13% in the median and were mostly too high, most of all in the magnets Fe and FeSn, at 1.7 and 2.6 times the measured."}, "notes": ["BoltzTraP2 interpolated the bands from 662 irreducible k-points. The sums over the Fermi surface are at 300 K, without spin–orbit coupling. The plasma frequency is Drude's, unscreened. All electrons are taken to have one mean free path λ, which isn't calculated. Correlations that make electrons heavier are left out."], "structure": {"cell": {"a": 4.948, "b": 11.16, "c": 14.139}, "sites": [["Ba", "2a", 0, 0, 0], ["Ba", "4i", 0, 0, 0.3086], ["Ag", "2d", 0.5, 0, 0.5], ["Ag", "4h", 0, 0.2117, 0.5], ["In", "8l", 0, 0.2863, 0.1256], ["In", "8l", 0, 0.3615, 0.3359]], "relaxed_in": "r²SCAN", "starting_structure": "a calculated one from the Alexandria database"}, "values": {"plasma_frequency_eV": 3.23, "rms_fermi_velocity_1e5_m_per_s": 5.38, "resistivity_times_mean_free_path_1e-16_ohm_m2": 26.6, "lowest_plasma_frequency_eV": 2.96, "highest_plasma_frequency_eV": 3.38, "resistivity_times_mean_free_path_along_best_axis_1e-16_ohm_m2": 24.2, "resistivity_times_mean_free_path_along_worst_axis_1e-16_ohm_m2": 31.7}, "ground_state": {"method": "r²SCAN", "program": "dft", "energy_above_hull_meV_per_atom": 53, "magnetic_order": "none"}, "notes_on_the_results": {"notes": ["The plasma frequency is 3.38 eV along c, 3.34 along a and 2.96 along b, with a root mean square of 3.23. On their own k-mesh, these sums have 0.39 states per eV and atom at the Fermi level.", "The resistivity times λ is 24.2 × 10⁻¹⁶ Ω m² along a, 25.2 along c and 31.7 along b, with a harmonic mean of 26.6."]}, "run_times": {"this_property": ["r²SCAN single point with band energies, 7 runs (14 atoms, 135 k-points): from 14 s (bands at 114 k-points) to 1.7 min (bands at 320 k-points) on 16 vCPUs, summing to 7.2 min.", "BoltzTraP2, band interpolation and Boltzmann transport, 4 runs (14 atoms, 6 bands): from 3 s (54 irreducible k-points) to 7 s (662 irreducible k-points) on 4 vCPUs (AMD EPYC), summing to 18 s.", "Together these used 1.9 vCPU-hours."]}}